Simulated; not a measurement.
{"material": "amorphous Al₀.₆B₀.₄O₁.₀₉N₀.₂₇ on 4H-SiC", "family": "amorphous insulators on GaN and silicon carbide", "design": {"channel": "4H-SiC", "host": "Al", "guest": "B", "share": 0.4, "nitrogen": 0.2}, "what": "one periodic stack of amorphous Al₀.₆B₀.₄O₁.₀₉N₀.₂₇ and 4H-SiC(0001), with two interfaces", "formula": "Al31B21C120H24N16O66Si120", "method": "Quenched from the melt with the learned potential PET-MAD, and partly relaxed in r²SCAN with the channel's inner planes held. The barriers use this stack's line-up, HSE06 edges for the channel, and dielectric-dependent PBE0 edges for the vibrating glass. The channel is two mirrored halves, whose backs are capped with hydrogen and face each other across a gap.", "check_against_measurements": {"summary": "Barriers for holes were compared with 18 photoemission values from three groups, mostly of simple oxides on GaN. A change of insulator within one group's values was 0.63 eV off, against 1.03 eV for predicting no change, but among the metal oxides alone it was hardly better than predicting no change. Barriers for electrons failed the same check (1.6 eV off, no better than no change), and oxynitrides, the interface's own dipole and the other properties are unchecked.", "properties": {"barrier for holes": {"bar": "missed, with an error in a change of 0.63 eV, where 0.5 was allowed and predicting no change gives 1.03", "least_change_taken_as_resolved": "0.65 eV"}}, "failed": {"barrier for electrons": "an error in a change of 1.63 eV, against a bar of 0.50 and 1.60 for predicting no change"}}, "known_limit": "Against 12 measured cases on GaN and SiC, ten of this method's conduction edges were within about 0.8 eV, as often high as low. MgO's was about 3 eV too low, and that of an oxide of Al and Ti 1.5 eV too high. So a change in the barrier for electrons between insulators was no better than predicting none.", "caveats": ["By our own rule, a cell is partly crystallised if its cations' strongest Bragg peak is over half a perfect crystal's. Glassy ones have 0.15 to 0.4 of it, and some lie between.", "The hybrid's gaps of these glasses can miss those of real films by about 2 eV either way. Silica's is 9.9 eV against a measured 8.9 (Afanas'ev and Stesmans, 2000), and MgO's barriers on GaN are 2.3 eV for holes and 0.1 for electrons, against a measured 1.2 and 2.8 (Supardan and colleagues, 2019)."], "against_photoemission": "This very pair wasn't compared. In the check's Al₂O₃ on 4H-SiC, the insulator's conduction edge over the channel's valence edge is 0.82 eV below one group's measured value, and the barrier for holes is 0.71 eV above one group's measured value. Nitrogen moves the valence edge, and this design may miss by another amount.", "quench_ps": 13.8, "partly_crystallised": false, "strongest_bragg_peak_of_the_cations": 0.185, "barriers_ev": {"electrons": 1.065, "holes": 2.818}, "r2scan_gap_at_one_k_point_ev": 3.035, "largest_force_left_ev_angstrom": 0.114, "structure_from_learned_potential": {"lattice_angstrom": [[9.228, 5.328, 0.0], [-9.228, 5.328, 0.0], [0.0, 0.0, 44.442]], "sites_fractional": [["Si", 0.004, 0.4975, 0.6178], ["Si", 0.1669, 0.8371, 0.6166], ["Si", 0.0013, 0.0029, 0.6169], ["Si", 0.1706, 0.3415, 0.6152], ["Si", 0.3344, 0.6717, 0.6168], ["Si", 0.3387, 0.1704, 0.6152], ["Si", 0.4917, 0.4991, 0.6164], ["Si", 0.6665, 0.8334, 0.6163], ["Si", 0.4995, 0.001, 0.6173], ["Si", 0.6611, 0.3323, 0.6159], ["Si", 0.8283, 0.6725, 0.6189], ["Si", 0.8282, 0.1678, 0.6167], ["C", 0.1654, 0.669, 0.6032], ["C", 0.3329, 0.001, 0.6021], ["C", 0.1698, 0.1706, 0.6033], ["C", 0.3341, 0.5064, 0.6011], ["C", 0.502, 0.8365, 0.6026], ["C", 0.4996, 0.3378, 0.6013], ["C", 0.6623, 0.6643, 0.6028], ["C", 0.8337, 0.0019, 0.6031], ["C", 0.6628, 0.1677, 0.602], ["C", 0.8342, 0.5029, 0.6062], ["C", 0.9984, 0.8336, 0.6033], ["C", 0.999, 0.3321, 0.6021], ["Si", 0.1662, 0.6669, 0.5603], ["Si", 0.3333, 0.9999, 0.5598], ["Si", 0.167, 0.1672, 0.5602], ["Si", 0.3339, 0.5016, 0.5594], ["Si", 0.5005, 0.8339, 0.5602], ["Si", 0.4999, 0.3342, 0.5594], ["Si", 0.6656, 0.6658, 0.5602], ["Si", 0.8334, 0.0004, 0.5603], ["Si", 0.6656, 0.1664, 0.5599], ["Si", 0.8338, 0.501, 0.5612], ["Si", 0.9995, 0.8329, 0.5603], ["Si", 0.9997, 0.333, 0.5599], ["C", 0.1667, 0.5, 0.5459], ["C", 0.3333, 0.8333, 0.5459], ["C", 0.1667, 1.0, 0.5459], ["C", 0.3333, 0.3333, 0.5459], ["C", 0.5, 0.6667, 0.5459], ["C", 0.5, 0.1667, 0.5459], ["C", 0.6667, 0.5, 0.5459], ["C", 0.8333, 0.8333, 0.5459], ["C", 0.6667, 1.0, 0.5459], ["C", 0.8333, 0.3333, 0.5459], ["C", 0.0, 0.6667, 0.5459], ["C", 0.0, 0.1667, 0.5459], ["Si", 0.1667, 0.5, 0.5033], ["Si", 0.3333, 0.8333, 0.5033], ["Si", 0.1667, 1.0, 0.5033], ["Si", 0.3333, 0.3333, 0.5033], ["Si", 0.5, 0.6667, 0.5033], ["Si", 0.5, 0.1667, 0.5033], ["Si", 0.6667, 0.5, 0.5033], ["Si", 0.8333, 0.8333, 0.5033], ["Si", 0.6667, 1.0, 0.5033], ["Si", 0.8333, 0.3333, 0.5033], ["Si", 0.0, 0.6667, 0.5033], ["Si", 0.0, 0.1667, 0.5033], ["C", 0.1667, 0.6667, 0.4891], ["C", 0.3333, 0.0, 0.4891], ["C", 0.1667, 0.1667, 0.4891], ["C", 0.3333, 0.5, 0.4891], ["C", 0.5, 0.8333, 0.4891], ["C", 0.5, 0.3333, 0.4891], ["C", 0.6667, 0.6667, 0.4891], ["C", 0.8333, 0.0, 0.4891], ["C", 0.6667, 0.1667, 0.4891], ["C", 0.8333, 0.5, 0.4891], ["C", 0.0, 0.8333, 0.4891], ["C", 0.0, 0.3333, 0.4891], ["Si", 0.1667, 0.6667, 0.4467], ["Si", 0.3333, 0.0, 0.4467], ["Si", 0.1667, 0.1667, 0.4467], ["Si", 0.3333, 0.5, 0.4467], ["Si", 0.5, 0.8333, 0.4467], ["Si", 0.5, 0.3333, 0.4467], ["Si", 0.6667, 0.6667, 0.4467], ["Si", 0.8333, 0.0, 0.4467], ["Si", 0.6667, 0.1667, 0.4467], ["Si", 0.8333, 0.5, 0.4467], ["Si", 0.0, 0.8333, 0.4467], ["Si", 0.0, 0.3333, 0.4467], ["C", 1.0, 0.5, 0.4326], ["C", 0.1667, 0.8333, 0.4326], ["C", 0.0, 0.0, 0.4326], ["C", 0.1667, 0.3333, 0.4326], ["C", 0.3333, 0.6667, 0.4326], ["C", 0.3333, 0.1667, 0.4326], ["C", 0.5, 0.5, 0.4326], ["C", 0.6667, 0.8333, 0.4326], ["C", 0.5, 1.0, 0.4326], ["C", 0.6667, 0.3333, 0.4326], ["C", 0.8333, 0.6667, 0.4326], ["C", 0.8333, 0.1667, 0.4326], ["Si", 1.0, 0.5, 0.39], ["Si", 0.1667, 0.8333, 0.39], ["Si", 0.0, 0.0, 0.39], ["Si", 0.1667, 0.3333, 0.39], ["Si", 0.3333, 0.6667, 0.39], ["Si", 0.3333, 0.1667, 0.39], ["Si", 0.5, 0.5, 0.39], ["Si", 0.6667, 0.8333, 0.39], ["Si", 0.5, 1.0, 0.39], ["Si", 0.6667, 0.3333, 0.39], ["Si", 0.8333, 0.6667, 0.39], ["Si", 0.8333, 0.1667, 0.39], ["C", 0.1667, 0.6667, 0.3758], ["C", 0.3333, 0.0, 0.3758], ["C", 0.1667, 0.1667, 0.3758], ["C", 0.3333, 0.5, 0.3758], ["C", 0.5, 0.8333, 0.3758], ["C", 0.5, 0.3333, 0.3758], ["C", 0.6667, 0.6667, 0.3758], ["C", 0.8333, 0.0, 0.3758], ["C", 0.6667, 0.1667, 0.3758], ["C", 0.8333, 0.5, 0.3758], ["C", 0.0, 0.8333, 0.3758], ["C", 0.0, 0.3333, 0.3758], ["H", 0.1667, 0.6667, 0.3517], ["H", 0.3333, 0.0, 0.3517], ["H", 0.1667, 0.1667, 0.3517], ["H", 0.3333, 0.5, 0.3517], ["H", 0.5, 0.8333, 0.3517], ["H", 0.5, 0.3333, 0.3517], ["H", 0.6667, 0.6667, 0.3517], ["H", 0.8333, 0.0, 0.3517], ["H", 0.6667, 0.1667, 0.3517], ["H", 0.8333, 0.5, 0.3517], ["H", 0.0, 0.8333, 0.3517], ["H", 0.0, 0.3333, 0.3517], ["Si", 0.9959, 0.5035, 0.9997], ["Si", 0.1625, 0.8313, 0.0004], ["Si", 0.0037, 0.0088, 0.9993], ["Si", 0.1694, 0.3384, 0.9992], ["Si", 0.3375, 0.6686, 0.0007], ["Si", 0.3356, 0.17, 0.9984], ["Si", 0.5036, 0.5039, 0.0002], ["Si", 0.6691, 0.8388, 0.0013], ["Si", 0.4968, 0.9945, 0.9986], ["Si", 0.6638, 0.3308, 0.0023], ["Si", 0.8296, 0.6689, 0.9995], ["Si", 0.8347, 0.1712, 0.999], ["C", 0.1669, 0.6675, 0.0135], ["C", 0.3307, 0.9995, 0.0125], ["C", 0.1703, 0.1718, 0.0137], ["C", 0.3352, 0.5018, 0.0143], ["C", 0.501, 0.834, 0.0151], ["C", 0.4993, 0.3346, 0.0147], ["C", 0.6675, 0.671, 0.0145], ["C", 0.8358, 0.0054, 0.0141], ["C", 0.6648, 0.1633, 0.0137], ["C", 0.8304, 0.502, 0.0147], ["C", 0.9986, 0.8361, 0.013], ["C", 0.0007, 0.3378, 0.0132], ["Si", 0.1667, 0.6667, 0.0565], ["Si", 0.3327, 1.0, 0.056], ["Si", 0.1676, 0.1678, 0.0562], ["Si", 0.3336, 0.5, 0.0566], ["Si", 0.5002, 0.8335, 0.057], ["Si", 0.4993, 0.3334, 0.0568], ["Si", 0.6667, 0.6672, 0.0568], ["Si", 0.834, 0.0013, 0.0565], ["Si", 0.6663, 0.1654, 0.0564], ["Si", 0.8328, 0.5005, 0.0568], ["Si", 0.9997, 0.834, 0.0563], ["Si", 0.0001, 0.3341, 0.0561], ["C", 0.1667, 0.5, 0.0707], ["C", 0.3333, 0.8333, 0.0707], ["C", 0.1667, 1.0, 0.0707], ["C", 0.3333, 0.3333, 0.0707], ["C", 0.5, 0.6667, 0.0707], ["C", 0.5, 0.1667, 0.0707], ["C", 0.6667, 0.5, 0.0707], ["C", 0.8333, 0.8333, 0.0707], ["C", 0.6667, 1.0, 0.0707], ["C", 0.8333, 0.3333, 0.0707], ["C", 0.0, 0.6667, 0.0707], ["C", 0.0, 0.1667, 0.0707], ["Si", 0.1667, 0.5, 0.1133], ["Si", 0.3333, 0.8333, 0.1133], ["Si", 0.1667, 1.0, 0.1133], ["Si", 0.3333, 0.3333, 0.1133], ["Si", 0.5, 0.6667, 0.1133], ["Si", 0.5, 0.1667, 0.1133], ["Si", 0.6667, 0.5, 0.1133], ["Si", 0.8333, 0.8333, 0.1133], ["Si", 0.6667, 1.0, 0.1133], ["Si", 0.8333, 0.3333, 0.1133], ["Si", 0.0, 0.6667, 0.1133], ["Si", 0.0, 0.1667, 0.1133], ["C", 0.1667, 0.6667, 0.1275], ["C", 0.3333, 0.0, 0.1275], ["C", 0.1667, 0.1667, 0.1275], ["C", 0.3333, 0.5, 0.1275], ["C", 0.5, 0.8333, 0.1275], ["C", 0.5, 0.3333, 0.1275], ["C", 0.6667, 0.6667, 0.1275], ["C", 0.8333, 0.0, 0.1275], ["C", 0.6667, 0.1667, 0.1275], ["C", 0.8333, 0.5, 0.1275], ["C", 0.0, 0.8333, 0.1275], ["C", 0.0, 0.3333, 0.1275], ["Si", 0.1667, 0.6667, 0.17], ["Si", 0.3333, 0.0, 0.17], ["Si", 0.1667, 0.1667, 0.17], ["Si", 0.3333, 0.5, 0.17], ["Si", 0.5, 0.8333, 0.17], ["Si", 0.5, 0.3333, 0.17], ["Si", 0.6667, 0.6667, 0.17], ["Si", 0.8333, 0.0, 0.17], ["Si", 0.6667, 0.1667, 0.17], ["Si", 0.8333, 0.5, 0.17], ["Si", 0.0, 0.8333, 0.17], ["Si", 0.0, 0.3333, 0.17], ["C", 1.0, 0.5, 0.184], ["C", 0.1667, 0.8333, 0.184], ["C", 0.0, 0.0, 0.184], ["C", 0.1667, 0.3333, 0.184], ["C", 0.3333, 0.6667, 0.184], ["C", 0.3333, 0.1667, 0.184], ["C", 0.5, 0.5, 0.184], ["C", 0.6667, 0.8333, 0.184], ["C", 0.5, 1.0, 0.184], ["C", 0.6667, 0.3333, 0.184], ["C", 0.8333, 0.6667, 0.184], ["C", 0.8333, 0.1667, 0.184], ["Si", 1.0, 0.5, 0.2266], ["Si", 0.1667, 0.8333, 0.2266], ["Si", 0.0, 0.0, 0.2266], ["Si", 0.1667, 0.3333, 0.2266], ["Si", 0.3333, 0.6667, 0.2266], ["Si", 0.3333, 0.1667, 0.2266], ["Si", 0.5, 0.5, 0.2266], ["Si", 0.6667, 0.8333, 0.2266], ["Si", 0.5, 1.0, 0.2266], ["Si", 0.6667, 0.3333, 0.2266], ["Si", 0.8333, 0.6667, 0.2266], ["Si", 0.8333, 0.1667, 0.2266], ["C", 0.1667, 0.6667, 0.2408], ["C", 0.3333, 0.0, 0.2408], ["C", 0.1667, 0.1667, 0.2408], ["C", 0.3333, 0.5, 0.2408], ["C", 0.5, 0.8333, 0.2408], ["C", 0.5, 0.3333, 0.2408], ["C", 0.6667, 0.6667, 0.2408], ["C", 0.8333, 0.0, 0.2408], ["C", 0.6667, 0.1667, 0.2408], ["C", 0.8333, 0.5, 0.2408], ["C", 0.0, 0.8333, 0.2408], ["C", 0.0, 0.3333, 0.2408], ["H", 0.1667, 0.6667, 0.2649], ["H", 0.3333, 0.0, 0.2649], ["H", 0.1667, 0.1667, 0.2649], ["H", 0.3333, 0.5, 0.2649], ["H", 0.5, 0.8333, 0.2649], ["H", 0.5, 0.3333, 0.2649], ["H", 0.6667, 0.6667, 0.2649], ["H", 0.8333, 0.0, 0.2649], ["H", 0.6667, 0.1667, 0.2649], ["H", 0.8333, 0.5, 0.2649], ["H", 0.0, 0.8333, 0.2649], ["H", 0.0, 0.3333, 0.2649], ["O", 0.0255, 0.6866, 0.9178], ["B", 0.0237, 0.9612, 0.8818], ["B", 0.2781, 0.731, 0.7338], ["O", 0.6742, 0.8452, 0.9642], ["O", 0.332, 0.8164, 0.7097], ["O", 0.1331, 0.7994, 0.9616], ["O", 0.3822, 0.3836, 0.9138], ["O", 0.6501, 0.2555, 0.8775], ["O", 0.6724, 0.7215, 0.8439], ["N", 0.0031, 0.0807, 0.7381], ["O", 0.1779, 0.3498, 0.962], ["O", 0.8079, 0.1706, 0.6522], ["B", 0.0777, 0.3953, 0.6682], ["N", 0.0185, 0.3199, 0.6949], ["B", 0.6409, 0.3504, 0.7139], ["O", 0.8858, 0.8428, 0.8792], ["O", 0.9811, 0.8448, 0.8206], ["Al", 0.2357, 0.4617, 0.7735], ["N", 0.6651, 0.4282, 0.9168], ["B", 0.3873, 0.8484, 0.8059], ["Al", 0.3122, 0.2392, 0.7925], ["O", 0.1834, 0.8543, 0.6551], ["N", 0.7578, 0.479, 0.8059], ["B", 0.502, 0.5247, 0.7795], ["O", 0.9221, 0.284, 0.8626], ["B", 0.0364, 0.6574, 0.9484], ["O", 0.347, 0.6647, 0.9636], ["Al", 0.3337, 0.4907, 0.9425], ["Al", 0.1069, 0.9463, 0.6776], ["Al", 0.7253, 0.1715, 0.8572], ["O", 0.3598, 0.6993, 0.7532], ["B", 0.0219, 0.9977, 0.8221], ["Al", 0.0907, 0.4259, 0.8421], ["O", 0.6134, 0.1843, 0.7676], ["O", 0.6407, 0.671, 0.9043], ["Al", 0.703, 0.9778, 0.8196], ["B", 0.1277, 0.1996, 0.8568], ["O", 0.6759, 0.8232, 0.653], ["O", 0.685, 0.9308, 0.7552], ["O", 0.1001, 0.4512, 0.7516], ["O", 0.478, 0.2233, 0.8077], ["B", 0.0487, 0.7812, 0.7401], ["O", 0.7881, 0.8242, 0.6986], ["O", 0.0176, 0.2428, 0.908], ["O", 0.4587, 0.476, 0.6539], ["O", 0.3669, 0.1823, 0.6524], ["O", 0.3179, 0.87, 0.9122], ["N", 0.997, 0.4938, 0.8151], ["Al", 0.1108, 0.2251, 0.7059], ["O", 0.5667, 0.4183, 0.8652], ["B", 0.0282, 0.5237, 0.7494], ["N", 0.4501, 0.4525, 0.8084], ["Al", 0.4827, 0.3318, 0.942], ["N", 0.6829, 0.1522, 0.817], ["O", 0.3525, 0.1786, 0.9617], ["B", 0.5464, 0.1326, 0.7981], ["Al", 0.0046, 0.5752, 0.8854], ["O", 0.0092, 0.9935, 0.6531], ["O", 0.3329, 0.687, 0.6531], ["B", 0.6907, 0.9029, 0.9365], ["O", 0.1625, 0.2808, 0.7867], ["O", 0.5035, 0.2823, 0.6979], ["O", 0.3178, 0.1986, 0.7519], ["Al", 0.7157, 0.8557, 0.8863], ["O", 0.8659, 0.2128, 0.7707], ["Al", 0.8417, 0.7253, 0.847], ["O", 0.3157, 0.3879, 0.7], ["Al", 0.4918, 0.6401, 0.8276], ["N", 0.2273, 0.7624, 0.809], ["O", 0.1892, 0.1134, 0.6977], ["N", 0.5079, 0.5045, 0.9612], ["O", 0.656, 0.3213, 0.9654], ["O", 0.8218, 0.6713, 0.9624], ["O", 0.8478, 0.1826, 0.9618], ["Al", 0.6783, 0.6009, 0.9372], ["O", 0.2358, 0.5396, 0.8099], ["O", 0.0821, 0.8599, 0.7123], ["B", 0.3266, 0.4179, 0.669], ["Al", 0.9871, 0.1492, 0.7751], ["B", 0.9565, 0.3082, 0.8939], ["Al", 0.7062, 0.1088, 0.7492], ["Al", 0.1568, 0.8873, 0.8003], ["O", 0.9096, 0.0282, 0.8083], ["N", 0.1926, 0.3775, 0.6533], ["O", 0.9098, 0.3972, 0.9068], ["O", 0.0212, 0.4759, 0.6541], ["O", 0.1189, 0.6723, 0.7396], ["N", 0.5078, 0.8108, 0.8083], ["B", 0.4977, 0.257, 0.6666], ["Al", 0.8251, 0.2358, 0.6886], ["O", 0.7108, 0.9907, 0.8605], ["O", 0.3291, 0.603, 0.9127], ["O", 0.0131, 0.0331, 0.9632], ["N", 0.8931, 0.5896, 0.8554], ["O", 0.6233, 0.433, 0.7363], ["B", 0.2908, 0.5887, 0.8831], ["Al", 0.9632, 0.1358, 0.9409], ["O", 0.4825, 0.964, 0.9631], ["O", 0.3934, 0.4678, 0.7561], ["O", 0.8195, 0.9723, 0.9207], ["O", 0.5786, 0.867, 0.9169], ["Al", 0.8136, 0.9604, 0.7232], ["Al", 0.4217, 0.3537, 0.7279], ["Al", 0.8036, 0.3927, 0.9395], ["O", 0.8152, 0.6999, 0.6557], ["O", 0.4051, 0.5885, 0.8644], ["Al", 0.1732, 0.8809, 0.9225], ["O", 0.4822, 0.9895, 0.6538], ["O", 0.7477, 0.0819, 0.7121], ["O", 0.9096, 0.7166, 0.7499], ["Al", 0.7617, 0.5698, 0.7651], ["O", 0.6287, 0.3174, 0.6526], ["O", 0.1497, 0.8995, 0.7611], ["Al", 0.8128, 0.3336, 0.7887], ["Al", 0.3407, 0.8356, 0.6711], ["B", 0.8851, 0.527, 0.8265], ["O", 0.4209, 0.9864, 0.7978], ["B", 0.6347, 0.3677, 0.8866], ["Al", 0.1571, 0.0375, 0.7357], ["B", 0.7605, 0.7835, 0.6695], ["O", 0.8879, 0.4705, 0.7575], ["O", 0.1697, 0.0629, 0.8071], ["O", 0.1874, 0.3305, 0.8501], ["N", 0.1588, 0.5636, 0.8713], ["Al", 0.4119, 0.8189, 0.9359], ["Al", 0.5457, 0.7648, 0.7678], ["Al", 0.5775, 0.3974, 0.8242], ["B", 0.1509, 0.6101, 0.8103], ["N", 0.9755, 0.5207, 0.9614], ["Al", 0.494, 0.5143, 0.887], ["N", 0.6324, 0.652, 0.7735], ["O", 0.1151, 0.985, 0.9043], ["O", 0.7458, 0.3261, 0.7071], ["N", 0.0609, 0.0569, 0.8557]]}, "structure_after_r2scan": {"lattice_angstrom": [[9.228, 5.328, 0.0], [-9.228, 5.328, 0.0], [0.0, 0.0, 44.442]], "sites_fractional": [["Si", 0.0042, 0.4949, 0.6181], ["Si", 0.1669, 0.8348, 0.6163], ["Si", 0.0013, 0.0006, 0.6171], ["Si", 0.1709, 0.3392, 0.6153], ["Si", 0.3347, 0.6697, 0.6168], ["Si", 0.3389, 0.1683, 0.6151], ["Si", 0.4922, 0.497, 0.6163], ["Si", 0.6672, 0.8315, 0.6165], ["Si", 0.4996, 0.999, 0.6173], ["Si", 0.6619, 0.3307, 0.6159], ["Si", 0.8288, 0.6697, 0.6184], ["Si", 0.8284, 0.1653, 0.6167], ["C", 0.1652, 0.6667, 0.6032], ["C", 0.333, 0.9993, 0.6021], ["C", 0.1697, 0.1685, 0.6034], ["C", 0.3342, 0.5046, 0.6011], ["C", 0.5027, 0.8347, 0.6027], ["C", 0.5002, 0.3361, 0.6013], ["C", 0.6624, 0.6625, 0.6027], ["C", 0.834, 0.0001, 0.6031], ["C", 0.6633, 0.1662, 0.6021], ["C", 0.8347, 0.5011, 0.6062], ["C", 0.9987, 0.8319, 0.6031], ["C", 0.999, 0.3301, 0.6021], ["Si", 0.1661, 0.6664, 0.5604], ["Si", 0.3333, 0.9997, 0.5598], ["Si", 0.167, 0.1668, 0.5602], ["Si", 0.334, 0.5015, 0.5595], ["Si", 0.5008, 0.8337, 0.5602], ["Si", 0.5, 0.334, 0.5594], ["Si", 0.6654, 0.6653, 0.5602], ["Si", 0.8335, 0.0002, 0.5604], ["Si", 0.6655, 0.166, 0.56], ["Si", 0.834, 0.5006, 0.5611], ["Si", 0.9996, 0.8326, 0.5603], ["Si", 0.9998, 0.3326, 0.56], ["C", 0.1667, 0.5, 0.5459], ["C", 0.3333, 0.8333, 0.5459], ["C", 0.1667, 1.0, 0.5459], ["C", 0.3333, 0.3333, 0.5459], ["C", 0.5, 0.6667, 0.5459], ["C", 0.5, 0.1667, 0.5459], ["C", 0.6667, 0.5, 0.5459], ["C", 0.8333, 0.8333, 0.5459], ["C", 0.6667, 1.0, 0.5459], ["C", 0.8333, 0.3333, 0.5459], ["C", 0.0, 0.6667, 0.5459], ["C", 0.0, 0.1667, 0.5459], ["Si", 0.1667, 0.5, 0.5033], ["Si", 0.3333, 0.8333, 0.5033], ["Si", 0.1667, 1.0, 0.5033], ["Si", 0.3333, 0.3333, 0.5033], ["Si", 0.5, 0.6667, 0.5033], ["Si", 0.5, 0.1667, 0.5033], ["Si", 0.6667, 0.5, 0.5033], ["Si", 0.8333, 0.8333, 0.5033], ["Si", 0.6667, 1.0, 0.5033], ["Si", 0.8333, 0.3333, 0.5033], ["Si", 0.0, 0.6667, 0.5033], ["Si", 0.0, 0.1667, 0.5033], ["C", 0.1667, 0.6667, 0.4891], ["C", 0.3333, 0.0, 0.4891], ["C", 0.1667, 0.1667, 0.4891], ["C", 0.3333, 0.5, 0.4891], ["C", 0.5, 0.8333, 0.4891], ["C", 0.5, 0.3333, 0.4891], ["C", 0.6667, 0.6667, 0.4891], ["C", 0.8333, 0.0, 0.4891], ["C", 0.6667, 0.1667, 0.4891], ["C", 0.8333, 0.5, 0.4891], ["C", 0.0, 0.8333, 0.4891], ["C", 0.0, 0.3333, 0.4891], ["Si", 0.1667, 0.6667, 0.4467], ["Si", 0.3333, 0.0, 0.4467], ["Si", 0.1667, 0.1667, 0.4467], ["Si", 0.3333, 0.5, 0.4467], ["Si", 0.5, 0.8333, 0.4467], ["Si", 0.5, 0.3333, 0.4467], ["Si", 0.6667, 0.6667, 0.4467], ["Si", 0.8333, 0.0, 0.4467], ["Si", 0.6667, 0.1667, 0.4467], ["Si", 0.8333, 0.5, 0.4467], ["Si", 0.0, 0.8333, 0.4467], ["Si", 0.0, 0.3333, 0.4467], ["C", 1.0, 0.5, 0.4326], ["C", 0.1667, 0.8333, 0.4326], ["C", 0.0, 0.0, 0.4326], ["C", 0.1667, 0.3333, 0.4326], ["C", 0.3333, 0.6667, 0.4326], ["C", 0.3333, 0.1667, 0.4326], ["C", 0.5, 0.5, 0.4326], ["C", 0.6667, 0.8333, 0.4326], ["C", 0.5, 1.0, 0.4326], ["C", 0.6667, 0.3333, 0.4326], ["C", 0.8333, 0.6667, 0.4326], ["C", 0.8333, 0.1667, 0.4326], ["Si", 1.0, 0.5, 0.39], ["Si", 0.1667, 0.8333, 0.39], ["Si", 0.0, 0.0, 0.39], ["Si", 0.1667, 0.3333, 0.39], ["Si", 0.3333, 0.6667, 0.39], ["Si", 0.3333, 0.1667, 0.39], ["Si", 0.5, 0.5, 0.39], ["Si", 0.6667, 0.8333, 0.39], ["Si", 0.5, 1.0, 0.39], ["Si", 0.6667, 0.3333, 0.39], ["Si", 0.8333, 0.6667, 0.39], ["Si", 0.8333, 0.1667, 0.39], ["C", 0.1667, 0.6667, 0.3758], ["C", 0.3333, 0.0, 0.3758], ["C", 0.1667, 0.1667, 0.3758], ["C", 0.3333, 0.5, 0.3758], ["C", 0.5, 0.8333, 0.3758], ["C", 0.5, 0.3333, 0.3758], ["C", 0.6667, 0.6667, 0.3758], ["C", 0.8333, 0.0, 0.3758], ["C", 0.6667, 0.1667, 0.3758], ["C", 0.8333, 0.5, 0.3758], ["C", 0.0, 0.8333, 0.3758], ["C", 0.0, 0.3333, 0.3758], ["H", 0.1667, 0.6667, 0.3517], ["H", 0.3333, 0.0, 0.3517], ["H", 0.1667, 0.1667, 0.3517], ["H", 0.3333, 0.5, 0.3517], ["H", 0.5, 0.8333, 0.3517], ["H", 0.5, 0.3333, 0.3517], ["H", 0.6667, 0.6667, 0.3517], ["H", 0.8333, 0.0, 0.3517], ["H", 0.6667, 0.1667, 0.3517], ["H", 0.8333, 0.5, 0.3517], ["H", 0.0, 0.8333, 0.3517], ["H", 0.0, 0.3333, 0.3517], ["Si", 0.9953, 0.5007, 0.9999], ["Si", 0.162, 0.8289, 0.0005], ["Si", 0.0032, 0.0061, 0.9996], ["Si", 0.1694, 0.336, 0.9992], ["Si", 0.3372, 0.6664, 0.0006], ["Si", 0.3349, 0.167, 0.9987], ["Si", 0.5038, 0.5012, 0.0001], ["Si", 0.6686, 0.8365, 0.0015], ["Si", 0.4965, 0.9923, 0.9986], ["Si", 0.6633, 0.3286, 0.0025], ["Si", 0.8294, 0.6667, 0.9995], ["Si", 0.8342, 0.1689, 0.9992], ["C", 0.167, 0.6656, 0.0135], ["C", 0.3304, 0.9971, 0.0125], ["C", 0.17, 0.1696, 0.0138], ["C", 0.3352, 0.5, 0.0141], ["C", 0.5007, 0.8321, 0.015], ["C", 0.499, 0.3324, 0.0148], ["C", 0.6671, 0.669, 0.0144], ["C", 0.8352, 0.0032, 0.0141], ["C", 0.6646, 0.1615, 0.0137], ["C", 0.83, 0.4999, 0.0148], ["C", 0.9985, 0.834, 0.013], ["C", 0.0008, 0.3354, 0.0132], ["Si", 0.1668, 0.6663, 0.0565], ["Si", 0.3325, 0.9994, 0.056], ["Si", 0.1677, 0.1675, 0.0562], ["Si", 0.3337, 0.4997, 0.0565], ["Si", 0.5002, 0.8331, 0.0569], ["Si", 0.4992, 0.3331, 0.0568], ["Si", 0.6666, 0.6668, 0.0568], ["Si", 0.8337, 0.001, 0.0565], ["Si", 0.6662, 0.1648, 0.0564], ["Si", 0.8326, 0.5001, 0.0568], ["Si", 0.9995, 0.8336, 0.0563], ["Si", 0.0001, 0.3336, 0.0562], ["C", 0.1667, 0.5, 0.0707], ["C", 0.3333, 0.8333, 0.0707], ["C", 0.1667, 1.0, 0.0707], ["C", 0.3333, 0.3333, 0.0707], ["C", 0.5, 0.6667, 0.0707], ["C", 0.5, 0.1667, 0.0707], ["C", 0.6667, 0.5, 0.0707], ["C", 0.8333, 0.8333, 0.0707], ["C", 0.6667, 1.0, 0.0707], ["C", 0.8333, 0.3333, 0.0707], ["C", 0.0, 0.6667, 0.0707], ["C", 0.0, 0.1667, 0.0707], ["Si", 0.1667, 0.5, 0.1133], ["Si", 0.3333, 0.8333, 0.1133], ["Si", 0.1667, 1.0, 0.1133], ["Si", 0.3333, 0.3333, 0.1133], ["Si", 0.5, 0.6667, 0.1133], ["Si", 0.5, 0.1667, 0.1133], ["Si", 0.6667, 0.5, 0.1133], ["Si", 0.8333, 0.8333, 0.1133], ["Si", 0.6667, 1.0, 0.1133], ["Si", 0.8333, 0.3333, 0.1133], ["Si", 0.0, 0.6667, 0.1133], ["Si", 0.0, 0.1667, 0.1133], ["C", 0.1667, 0.6667, 0.1275], ["C", 0.3333, 0.0, 0.1275], ["C", 0.1667, 0.1667, 0.1275], ["C", 0.3333, 0.5, 0.1275], ["C", 0.5, 0.8333, 0.1275], ["C", 0.5, 0.3333, 0.1275], ["C", 0.6667, 0.6667, 0.1275], ["C", 0.8333, 0.0, 0.1275], ["C", 0.6667, 0.1667, 0.1275], ["C", 0.8333, 0.5, 0.1275], ["C", 0.0, 0.8333, 0.1275], ["C", 0.0, 0.3333, 0.1275], ["Si", 0.1667, 0.6667, 0.17], ["Si", 0.3333, 0.0, 0.17], ["Si", 0.1667, 0.1667, 0.17], ["Si", 0.3333, 0.5, 0.17], ["Si", 0.5, 0.8333, 0.17], ["Si", 0.5, 0.3333, 0.17], ["Si", 0.6667, 0.6667, 0.17], ["Si", 0.8333, 0.0, 0.17], ["Si", 0.6667, 0.1667, 0.17], ["Si", 0.8333, 0.5, 0.17], ["Si", 0.0, 0.8333, 0.17], ["Si", 0.0, 0.3333, 0.17], ["C", 1.0, 0.5, 0.184], ["C", 0.1667, 0.8333, 0.184], ["C", 0.0, 0.0, 0.184], ["C", 0.1667, 0.3333, 0.184], ["C", 0.3333, 0.6667, 0.184], ["C", 0.3333, 0.1667, 0.184], ["C", 0.5, 0.5, 0.184], ["C", 0.6667, 0.8333, 0.184], ["C", 0.5, 1.0, 0.184], ["C", 0.6667, 0.3333, 0.184], ["C", 0.8333, 0.6667, 0.184], ["C", 0.8333, 0.1667, 0.184], ["Si", 1.0, 0.5, 0.2266], ["Si", 0.1667, 0.8333, 0.2266], ["Si", 0.0, 0.0, 0.2266], ["Si", 0.1667, 0.3333, 0.2266], ["Si", 0.3333, 0.6667, 0.2266], ["Si", 0.3333, 0.1667, 0.2266], ["Si", 0.5, 0.5, 0.2266], ["Si", 0.6667, 0.8333, 0.2266], ["Si", 0.5, 1.0, 0.2266], ["Si", 0.6667, 0.3333, 0.2266], ["Si", 0.8333, 0.6667, 0.2266], ["Si", 0.8333, 0.1667, 0.2266], ["C", 0.1667, 0.6667, 0.2408], ["C", 0.3333, 0.0, 0.2408], ["C", 0.1667, 0.1667, 0.2408], ["C", 0.3333, 0.5, 0.2408], ["C", 0.5, 0.8333, 0.2408], ["C", 0.5, 0.3333, 0.2408], ["C", 0.6667, 0.6667, 0.2408], ["C", 0.8333, 0.0, 0.2408], ["C", 0.6667, 0.1667, 0.2408], ["C", 0.8333, 0.5, 0.2408], ["C", 0.0, 0.8333, 0.2408], ["C", 0.0, 0.3333, 0.2408], ["H", 0.1667, 0.6667, 0.2649], ["H", 0.3333, 0.0, 0.2649], ["H", 0.1667, 0.1667, 0.2649], ["H", 0.3333, 0.5, 0.2649], ["H", 0.5, 0.8333, 0.2649], ["H", 0.5, 0.3333, 0.2649], ["H", 0.6667, 0.6667, 0.2649], ["H", 0.8333, 0.0, 0.2649], ["H", 0.6667, 0.1667, 0.2649], ["H", 0.8333, 0.5, 0.2649], ["H", 0.0, 0.8333, 0.2649], ["H", 0.0, 0.3333, 0.2649], ["O", 0.0269, 0.6783, 0.9176], ["B", 0.0228, 0.9504, 0.8819], ["B", 0.2828, 0.7275, 0.7331], ["O", 0.6738, 0.8414, 0.9644], ["O", 0.3334, 0.8148, 0.7093], ["O", 0.1317, 0.7935, 0.9616], ["O", 0.3841, 0.3749, 0.9138], ["O", 0.6501, 0.243, 0.8775], ["O", 0.6719, 0.7062, 0.8433], ["N", 0.0057, 0.0714, 0.7378], ["O", 0.1788, 0.3466, 0.9621], ["O", 0.8084, 0.1655, 0.6522], ["B", 0.0777, 0.3893, 0.6685], ["N", 0.0189, 0.3126, 0.6951], ["B", 0.6398, 0.3385, 0.7141], ["O", 0.8849, 0.8317, 0.8793], ["O", 0.9843, 0.8327, 0.8211], ["Al", 0.2339, 0.4448, 0.7741], ["N", 0.6667, 0.4182, 0.9167], ["B", 0.3897, 0.8358, 0.8054], ["Al", 0.3147, 0.2255, 0.7927], ["O", 0.1824, 0.8497, 0.6549], ["N", 0.7598, 0.4658, 0.8058], ["B", 0.5024, 0.512, 0.7794], ["O", 0.9219, 0.2735, 0.8627], ["B", 0.0354, 0.6504, 0.9484], ["O", 0.3483, 0.6619, 0.9635], ["Al", 0.3357, 0.484, 0.9425], ["Al", 0.1048, 0.9384, 0.6774], ["Al", 0.7247, 0.1582, 0.8572], ["O", 0.3671, 0.6991, 0.7521], ["B", 0.0248, 0.9854, 0.8223], ["Al", 0.0914, 0.4128, 0.842], ["O", 0.617, 0.1728, 0.7678], ["O", 0.6409, 0.6616, 0.9043], ["Al", 0.7039, 0.9638, 0.8195], ["B", 0.1288, 0.1871, 0.8571], ["O", 0.6775, 0.8194, 0.6532], ["O", 0.6912, 0.9216, 0.7557], ["O", 0.1055, 0.4444, 0.7518], ["O", 0.4804, 0.2106, 0.8079], ["B", 0.051, 0.7725, 0.7399], ["O", 0.7877, 0.8134, 0.6986], ["O", 0.0193, 0.2332, 0.9078], ["O", 0.4591, 0.4723, 0.6539], ["O", 0.3681, 0.1798, 0.6522], ["O", 0.3181, 0.8636, 0.9123], ["N", 0.9996, 0.4819, 0.8151], ["Al", 0.1116, 0.2167, 0.7053], ["O", 0.5661, 0.4055, 0.8652], ["B", 0.0324, 0.5153, 0.7491], ["N", 0.4509, 0.438, 0.8081], ["Al", 0.4831, 0.3239, 0.9422], ["N", 0.6827, 0.1372, 0.8171], ["O", 0.3514, 0.1737, 0.962], ["B", 0.5492, 0.1198, 0.7984], ["Al", 0.0055, 0.5646, 0.8856], ["O", 0.0083, 0.9895, 0.6535], ["O", 0.3334, 0.6838, 0.653], ["B", 0.6902, 0.8967, 0.9366], ["O", 0.1625, 0.2657, 0.7871], ["O", 0.5039, 0.2749, 0.6979], ["O", 0.32, 0.1895, 0.7518], ["Al", 0.7179, 0.8471, 0.887], ["O", 0.8702, 0.2036, 0.7708], ["Al", 0.8416, 0.7135, 0.847], ["O", 0.317, 0.3806, 0.6999], ["Al", 0.4918, 0.6271, 0.8275], ["N", 0.2293, 0.7495, 0.8089], ["O", 0.1909, 0.1052, 0.6977], ["N", 0.5086, 0.4985, 0.9611], ["O", 0.655, 0.3176, 0.9656], ["O", 0.8216, 0.6671, 0.9625], ["O", 0.8469, 0.1808, 0.9616], ["Al", 0.6796, 0.5919, 0.9371], ["O", 0.2381, 0.5264, 0.8099], ["O", 0.0824, 0.8515, 0.7121], ["B", 0.3268, 0.4123, 0.6688], ["Al", 0.9876, 0.1354, 0.7752], ["B", 0.9581, 0.299, 0.894], ["Al", 0.7107, 0.0996, 0.749], ["Al", 0.1619, 0.8767, 0.8002], ["O", 0.9116, 0.0148, 0.8082], ["N", 0.1928, 0.3721, 0.6535], ["O", 0.9106, 0.3868, 0.9072], ["O", 0.0212, 0.4707, 0.6545], ["O", 0.1219, 0.6635, 0.7389], ["N", 0.5093, 0.7976, 0.808], ["B", 0.4989, 0.2538, 0.6663], ["Al", 0.8255, 0.225, 0.6888], ["O", 0.7129, 0.9779, 0.8605], ["O", 0.3306, 0.5933, 0.9126], ["O", 0.0119, 0.0289, 0.9636], ["N", 0.8938, 0.5775, 0.8554], ["O", 0.6236, 0.4211, 0.7367], ["B", 0.2905, 0.576, 0.8832], ["Al", 0.9628, 0.1308, 0.9413], ["O", 0.4831, 0.9619, 0.963], ["O", 0.3929, 0.459, 0.7561], ["O", 0.8192, 0.9667, 0.9209], ["O", 0.5777, 0.8586, 0.917], ["Al", 0.8163, 0.9496, 0.7233], ["Al", 0.4218, 0.346, 0.7278], ["Al", 0.804, 0.3811, 0.9401], ["O", 0.8161, 0.6947, 0.6553], ["O", 0.4045, 0.5756, 0.8641], ["Al", 0.1722, 0.8727, 0.9228], ["O", 0.4815, 0.9866, 0.6538], ["O", 0.7512, 0.0707, 0.7121], ["O", 0.9122, 0.7062, 0.7501], ["Al", 0.7649, 0.5583, 0.7649], ["O", 0.6303, 0.3158, 0.6527], ["O", 0.1525, 0.8902, 0.7608], ["Al", 0.8146, 0.3224, 0.7884], ["Al", 0.3407, 0.8322, 0.6706], ["B", 0.8872, 0.5156, 0.8265], ["O", 0.4217, 0.9737, 0.7977], ["B", 0.6356, 0.3563, 0.8867], ["Al", 0.16, 0.0286, 0.7355], ["B", 0.7611, 0.7769, 0.6692], ["O", 0.8916, 0.4608, 0.7573], ["O", 0.1737, 0.051, 0.8076], ["O", 0.1883, 0.3174, 0.8498], ["N", 0.1577, 0.5486, 0.8716], ["Al", 0.4134, 0.8157, 0.9363], ["Al", 0.5484, 0.7543, 0.767], ["Al", 0.5794, 0.3847, 0.8243], ["B", 0.1527, 0.5971, 0.8102], ["N", 0.9739, 0.5148, 0.9615], ["Al", 0.4952, 0.504, 0.8869], ["N", 0.6323, 0.6385, 0.7732], ["O", 0.1134, 0.9758, 0.9046], ["O", 0.7423, 0.3102, 0.7079], ["N", 0.0609, 0.0443, 0.8558]]}, "definitions": "The barrier for holes is the channel's valence edge less the insulator's, and that for electrons is the insulator's conduction edge less the channel's. By our own rule, the glass's valence edge passes over one filled level for every 20 anions, which in oxides usually puts it 0.2 to 0.7 eV under the highest, and with nitrogen can put it further. Its conduction edge passes over up to as many empty levels that are spread over fewer than ten atoms.", "run_times": ["r²SCAN and HSE06 on the channel's crystal (8 atoms): 8 s on 16 vCPUs (Intel Xeon).", "melt, quench and vibrations of the glass with PET-MAD, 6 runs (130 atoms): 1,960 to 3,435 s each on 4 vCPUs (AMD EPYC).", "r²SCAN relaxation of the glass in the DFT code, 6 runs (130 atoms): 309 to 910 s each on 16 vCPUs (Intel Xeon).", "levels of the glass in the DFT code, once with HSE06 and twice with dielectric-dependent PBE0, 6 runs (130 atoms): 255 to 357 s each on 16 vCPUs (Intel Xeon).", "melt and quench of the insulator on the channel with PET-MAD, 10 runs (302 atoms): 657 to 2,088 s each on 16 vCPUs (AMD EPYC, Intel Xeon).", "r²SCAN relaxation of the stack in the DFT code, 10 runs (398 atoms): 173 to 529 s each on 16 vCPUs (Intel Xeon)."]}